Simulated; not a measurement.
{"property": "capture of carriers at a defect's level", "host": "silicon", "formula": "Si", "space_group": "Fd-3m", "defect": "Au on a site of Si next to an interstitial C", "symbol": "Au_Si–C_i", "level": "(0/-1)", "series": ["Capture at the levels of Au_Si–C_i in silicon", "Capture at the (0/-1) level of Au_Si in silicon, alone and with a neighbouring defect", "Capture at the (0/-1) level of C_i in silicon, alone and with a neighbouring defect"], "method": "Every value is calculated by DFT, and not measured, in our plane-wave PAW DFT code. Each is under its method's name: the screened hybrid HSE06; DD-r²SCAN, which is r²SCAN with a share of 1/ε∞ = 0.089 of unscreened exact exchange; the middle-range hybrid HISS; or plain r²SCAN, whose gap is too narrow. The cell has 216 sites, on r²SCAN's lattice, with a shifted 2×2×2 k-mesh and smooth cutoffs centred on 390 eV (HSE06 and HISS) and 420 eV (DD-r²SCAN and r²SCAN). Each charge's start came from a search of many sites, shapes and spins in r²SCAN and HSE06, on an earlier build. HSE06 relaxed those starts. To find two states that a downhill path joins, one charge's structure is then given the other charge and relaxed. Each method relaxed both states at those spins, and followed each along the line through the minima, with closed shells kept unpolarised. Lower electronic states were searched for at both minima's structures, and not at the other points. The points take a looser SCF tolerance than the default, which moved a test's energy by under 0.2 meV. Where the carrier leaves its orbital on the defect, the difference of the two curves is extended as a straight line. Levels have Kumagai and Oba's correction (Phys. Rev. B 89, 195205), and count from that method's own band edges. Cross-sections follow Alkauskas, Yan and Van de Walle (Phys. Rev. B 90, 075202), on each method's anharmonic curves. All take HSE06's electron–phonon coupling with the bands within 26 meV of the edge, uncorrected for the cell's charge, and a point charge's Sommerfeld factor at HSE06's harmonic mean mass. That analysis is by our own code. There is no spin–orbit coupling, dispersion term, vibrational entropy or narrowing of the gap by vibrations.", "lab_check": {"result": "This kind missed most of the marks that were set before it was compared with measurements. Only its levels passed. The figures are HSE06's, mostly for Si, Ge and GaN, and no gate oxide or silicon nitride was checked.", "levels": "Passed in HSE06 and DD-r²SCAN, and missed in the other two. 55 of 57 were found, and missed by 0.13 eV on average (10% of the gap), and by up to 0.67. DD-r²SCAN's missed by 0.13, HISS's by 0.18 and r²SCAN's by 0.28. Differences within a host missed by 0.14 eV, which is 90% of their mean size, though those over 0.2 eV had the right sign in 93% of pairs. The only three in oxides (Ga₂O₃ and ZnO) were all about 0.4 eV too shallow (34 to 71% of their depth). HSE06's gaps of GaN and AlN are 8% too narrow, and the other hybrids' 5 to 16% too wide. Oxides' gaps may be further off.", "relaxation_energies": "Missed. 20 were too large by 0.17 eV on average (53% of the measured mean), as an offset and not a factor, and the other hybrids' were larger still. In GaN about 0.07 eV of that comes from how the measured ones are defined. Changes within a host were good to 28%, and those over 0.1 eV had the right sign in 96% of pairs. Ten phonon energies were 37% too low, largely as they leave out the ions beyond the cell.", "light": "Missed. All 16 energies were too low, by 0.45 eV on average (17%; DD-r²SCAN's missed by 12% and HISS's by 11%) and by up to 1.3 in ZnO, though changes over 0.2 eV within a host all had the right sign. Ten widths in GaN were within 11% on average, but their order was unreliable.", "cross_sections": "Missed badly. 30 of 44 got a value. The 16 that release under three times their relaxation energy were off by a median factor of 10, and by up to 10⁵. The other 14 were off by a median factor of about 6,000, and by up to 10¹⁰ or more, nearly all too low, as were all 7 at attractive centres.", "barriers": "Missed. The cross-sections' own had a value for only 11, which missed by 0.02 eV on average, or as much as their size. Of the 16 classical barriers on the curves, 8 were under 0.1 eV, and the rest were 0.12 to 2.3 eV. So a high barrier or a small cross-section here doesn't show that the real capture is slow."}, "known_error": "A random sample, of 69 levels of 25 defects, was repeated in HSE06 in a cell about twice as large, at one k-point. In gaps over 2 eV the levels moved by 0.3% of the gap on average, the relaxation energies by 1.5% of their mean and the barriers by 5% of theirs. In narrower gaps those were 1.3%, 7% and 27%, the last mostly in a few cases. Cross-sections typically moved under twofold, but at worst by over 10⁵ (in Ge). By the later, fuller set of those repeats, about one in nine distances between the minima, and one in seven Huang–Rhys factors, moved by 10% or more. Searching 26 crossings in all coordinates changed their barriers by about 20% of their mean, and lowered 5 by over 0.1 eV. In a small cell, VASP's HSE06 repeated 172 sums of the two relaxation energies to 0.3% of their mean in the wider gaps, and to 0.5% in the narrower. In one more it ended in another electronic state, and was 55% higher. A barrier that rests on an extended curve is rough. Searching 61 defects again, with three times the random moves, found a lower state at 7 of their 183 stable charges (4%).", "definitions": "Q is the mass-weighted distance along the straight line from the higher charge's minimum (x = 0) to the lower's (x = 1). A charge's relaxation energy is its energy at the other's structure above its own minimum. Its phonon energy is from the cell's curvature along Q about that minimum, and its Huang–Rhys factor counts the phonons in its relaxation. A barrier on the curves is the least classical energy at which the two states meet, with the carrier at its band's edge. Tunnelling or a crossing off the line can make a real activation energy far lower, and a repulsive centre's field adds to it. Marcus's is (released − λ)²/4λ, for the mean relaxation energy λ, where the two are within twofold. A capture is inverted if it releases more than the final charge's relaxation energy. Light's energies are vertical ones, between the level and that band's edge. They're given where they lie in the gap and both charges keep the carrier on the defect, and don't show that it glows. A width is at half height, for a Gaussian. It takes one vibration along the line for all those in the cell, and so is narrower than they would give wherever soft and stiff ones both take part. A cross-section is for direct capture by many phonons alone, into one final structure, and is the coefficient over √(3kT/m), with the density-of-states mass. It leaves out capture through excited or hydrogen-like states, other vibrations, Auger capture and light, so a real one can be far larger. The carrier is taken to be in its band, though many oxides trap holes by themselves. A host's atom between the sites, with an empty site beside it, has sometimes just swung aside by about 1 Å, with its bonds whole. A small v is a vacancy.", "notes_with_values_in_HSE06_unless_they_name_another_method": ["Some of these results are doubtful; see the notes after them."], "band_gap_eV": {"HSE06": 1.14, "DD-r²SCAN": 1.15, "HISS": 1.42, "r²SCAN": 0.77}, "level_above_valence_band_eV": {"HSE06": 0.59, "DD-r²SCAN": 0.56, "HISS": 0.72, "r²SCAN": 0.4}, "distance_between_the_minima_u½Å": {"HSE06": 1.32, "DD-r²SCAN": 1.23, "HISS": 1.37, "r²SCAN": 1.07}, "longest_move_of_an_atom_Å": {"HSE06": 0.09, "DD-r²SCAN": 0.08, "HISS": 0.09, "r²SCAN": 0.07}, "states": [{"charge": 0, "net_spin_μB": 1, "structure_in_HSE06": "One C lies between the sites, with 3 Si at 1.81 to 1.85 Å. One Au lies 0.60 Å from a 4-fold site of Si, with 5 Si at 2.45 to 2.61 Å. Those two atoms are 3.52 Å apart. Of the host's other atoms, these have drawn apart: Si–Si from 2.36 to 3.32 Å.", "relaxation_energy_eV": {"HSE06": 0.09, "DD-r²SCAN": 0.08, "HISS": 0.11, "r²SCAN": 0.06}, "phonon_energy_meV": {"HSE06": 21, "DD-r²SCAN": 21, "HISS": 22, "r²SCAN": 21}, "Huang_Rhys_factor": {"HSE06": 4.3, "DD-r²SCAN": 3.8, "HISS": 5.0, "r²SCAN": 2.8}}, {"charge": -1, "net_spin_μB": 0, "structure_in_HSE06": "One C lies between the sites, with 3 Si at 1.81 to 1.85 Å. One Au lies 0.59 Å from a 4-fold site of Si, with 5 Si at 2.43 to 2.57 Å. Those two atoms are 3.51 Å apart. Of the host's other atoms, these have drawn apart: Si–Si from 2.36 to 3.33 Å.", "relaxation_energy_eV": {"HSE06": 0.1, "DD-r²SCAN": 0.09, "HISS": 0.11, "r²SCAN": 0.06}, "phonon_energy_meV": {"HSE06": 22, "DD-r²SCAN": 22, "HISS": 23, "r²SCAN": 22}, "Huang_Rhys_factor": {"HSE06": 4.4, "DD-r²SCAN": 3.9, "HISS": 5.0, "r²SCAN": 2.9}}], "electron_capture": {"reaction": "Au_Si–C_i(0) + e⁻ → Au_Si–C_i(-1)", "centre": "neutral", "energy_released_eV": {"HSE06": 0.55, "DD-r²SCAN": 0.59, "HISS": 0.71, "r²SCAN": 0.37}, "barrier_rests_on_an_extended_curve_in": "HSE06, DD-r²SCAN, HISS and r²SCAN", "barrier_on_the_curves_eV": {"HSE06": 0.57, "DD-r²SCAN": 0.72, "HISS": 0.74, "r²SCAN": 0.34}, "Marcus's_barrier_eV": {"HSE06": 0.57, "DD-r²SCAN": 0.77, "HISS": 0.8, "r²SCAN": 0.39}, "emitted_light_eV": {"HSE06": 0.46, "DD-r²SCAN": 0.51, "HISS": 0.59, "r²SCAN": 0.31}, "its_width_at_0_K_eV": {"HSE06": 0.11, "DD-r²SCAN": 0.1, "HISS": 0.12, "r²SCAN": 0.09}, "absorbed_light_that_frees_the_carrier_eV": {"HSE06": 0.65, "DD-r²SCAN": 0.67, "HISS": 0.82, "r²SCAN": 0.43}, "doubts_on_the_cross_section": "In HSE06 the capture releases over three times its relaxation energy, where one vibration gives far too little, and other routes usually take over.", "direct_multiphonon_cross_section_at_300_K_cm²": {"HSE06": 1.7e-22, "DD-r²SCAN": 6.6e-24, "HISS": 1.7e-24, "r²SCAN": 4.7e-20}, "its_range_among_the_hybrids_in_decades": 2.0, "in_HSE06": {"coupling_eV_per_u½Å": 0.0035, "coupling_taken_at": "Au_Si–C_i(0)", "Sommerfeld_factor_at_300_K": 1.0, "coefficient_at_300_K_cm³_per_s": 3.6e-15, "cross_section_cm²": {"150 K": "under 1e-24", "450 K": 4.8e-21}, "its_activation_energy_near_300_K_eV": 0.21}}, "hole_capture": {"reaction": "Au_Si–C_i(-1) + h⁺ → Au_Si–C_i(0)", "centre": "attractive", "energy_released_eV": {"HSE06": 0.59, "DD-r²SCAN": 0.56, "HISS": 0.72, "r²SCAN": 0.4}, "barrier_rests_on_an_extended_curve_in": "HSE06, DD-r²SCAN and HISS", "barrier_on_the_curves_eV": {"HSE06": 0.57, "DD-r²SCAN": 0.6, "HISS": 0.7, "r²SCAN": "not found, as the level stops moving"}, "Marcus's_barrier_eV": {"HSE06": 0.65, "DD-r²SCAN": 0.66, "HISS": 0.82, "r²SCAN": 0.48}, "emitted_light_eV": {"HSE06": 0.5, "DD-r²SCAN": 0.47, "HISS": 0.61, "r²SCAN": 0.35}, "its_width_at_0_K_eV": {"HSE06": 0.1, "DD-r²SCAN": 0.1, "HISS": 0.11, "r²SCAN": 0.08}, "absorbed_light_that_frees_the_carrier_eV": {"HSE06": 0.68, "DD-r²SCAN": 0.64, "HISS": 0.83, "r²SCAN": 0.47}, "doubts_on_the_cross_section": "In HSE06 the capture releases over three times its relaxation energy, where one vibration gives far too little, and other routes usually take over. An attractive centre often captures much faster through its hydrogen-like states.", "direct_multiphonon_cross_section_at_300_K_cm²": {"HSE06": 5.7e-21, "DD-r²SCAN": 4.2e-21, "HISS": 1.1e-22}, "its_range_among_the_hybrids_in_decades": 1.7, "in_HSE06": {"coupling_eV_per_u½Å": 0.015, "coupling_taken_at": "Au_Si–C_i(0)", "Sommerfeld_factor_at_300_K": 6.9, "coefficient_at_300_K_cm³_per_s": 8.9e-14, "cross_section_cm²": {"150 K": 1.2e-23, "450 K": 4.1e-19}, "its_activation_energy_near_300_K_eV": 0.28}}, "agreement_between_methods": {"the_level_lies": {"in the gap's upper half": "HSE06, HISS and r²SCAN", "in the gap's lower half": "DD-r²SCAN"}, "the_lower_barrier_on_the_curves_is": {"neither, within 0.05 eV or both too high": "HSE06 and HISS", "the hole's": "DD-r²SCAN"}, "the_electron's_capture_is": {"inverted": "HSE06, DD-r²SCAN, HISS and r²SCAN"}, "the_hole's_capture_is": {"inverted": "HSE06, DD-r²SCAN, HISS and r²SCAN"}, "range_of_λ_among_the_hybrids_as_percent_of_its_mean": 28}, "atoms_in_HSE06": {"orbital_that_takes_the_carrier": "By Löwdin's projections at x = 0.5 and one k-point, which can make like atoms differ, it has 22% on Si5 (mostly p), 22% on Si4 (mostly p) and 11% on Au1 (mostly d), and 13% on the half of the atoms that is furthest from the defect.", "bonds_and_near_distances_that_change_most_Å_from_0_to_-1": ["Si1–Au1 2.612 → 2.566", "Si7–Si4 2.413 → 2.373", "Si8–Si5 2.413 → 2.373", "Si8–Si10 2.401 → 2.370", "Si7–Si9 2.401 → 2.370", "Si6–Au1 2.542 → 2.522"], "columns": "atom | place at x = 0, in Å from the defect's middle | move to x = 1, in Å | moments at x = 0 and 1, in μB", "nearest_atoms": ["Au1 | 1.19 -1.19 0.52 | 0.00 0.00 0.02 | 0.01 0.18", "C1 | -1.19 1.19 -0.52 | 0.02 -0.02 0.01 | 0.45 -0.44", "Si1 | -0.61 0.61 1.10 | 0.03 -0.03 0.01 | 0.05 -0.04", "Si2 | -2.43 2.43 -1.00 | 0.02 -0.02 0.01 | 0.05 -0.05", "Si3 | 0.00 0.00 -1.26 | 0.02 -0.02 0.01 | 0.05 -0.03", "Si4 | 0.31 -2.89 2.09 | -0.04 -0.03 -0.07 | 0.00 0.15", "Si5 | 2.89 -0.31 2.09 | 0.03 0.04 -0.07 | 0.00 0.15", "Si6 | 2.77 -2.77 -0.70 | -0.02 0.02 0.02 | 0.00 0.01", "Si7 | -1.02 -4.23 0.59 | -0.05 -0.05 0.02 | 0.00 0.04", "Si8 | 4.23 1.02 0.59 | 0.05 0.05 0.02 | 0.00 0.04", "Si9 | -2.43 -5.64 1.94 | -0.03 -0.04 0.00 | 0.00 0.03", "Si10 | 5.64 2.43 1.94 | 0.04 0.03 0.00 | 0.00 0.03"]}, "curves_in_HSE06": {"columns": "x | Q in u½Å | the cell's energy in eV above its own minimum, of Au_Si–C_i(0) | of Au_Si–C_i(-1). Brackets mark a point that the curve leaves out, as one charge's electrons are changing their state there or before it, and a dash one that wasn't obtained.", "points": ["-5.61 | -7.39 | 2.571 | –", "-4.02 | -5.30 | 1.382 | –", "-2.58 | -3.41 | 0.591 | (0.929)", "-1.24 | -1.63 | 0.139 | 0.465", "0.00 | 0.00 | 0.000 | 0.096", "0.25 | 0.33 | 0.006 | 0.054", "0.50 | 0.66 | 0.023 | 0.024", "0.75 | 0.99 | 0.051 | 0.006", "1.00 | 1.32 | 0.091 | 0.000", "2.21 | 2.91 | (0.348) | 0.141", "3.48 | 4.59 | – | 0.495", "6.01 | 7.92 | – | 1.935", "6.73 | 8.86 | – | 2.602"]}, "host_crystal": {"primitive_cell_Å": ["0.0000 2.7221 -2.7221", "-2.7221 -2.7221 0.0000", "0.0000 2.7221 2.7221"], "supercell_matrix": [[-3, -6, -3], [-3, 0, 3], [-3, 0, -3]], "nearest_image_Å": 16.3, "means_over_directions_in_HSE06": {"optical_permittivity": 11.22, "static_permittivity": 11.2}, "masses_of_one_band_and_valley_in_HSE06": {"electron": {"density_of_states": 0.32, "harmonic_mean": 0.26}, "hole": {"density_of_states": 0.57, "harmonic_mean": 0.22}}}, "notes_on_the_results": {"notes_with_values_in_HSE06_unless_they_name_another_method": ["In the search for starts Au_Si–C_i(0) had another spin within 0.1 eV, so its spin is undecided.", "The search for starts, in HSE06 or r²SCAN, met a state a little under its own lowest Au_Si–C_i(-1), at this charge or another, in which the host had rearranged further or another defect had formed. That state wasn't taken as a start.", "In the search for starts Au_Si–C_i(-1) had another spin within 0.1 eV, so its spin is undecided.", "In r²SCAN the search's lowest Au_Si–C_i(-1) had a net spin of 2 μB, but that method's values here are at HSE06's spin.", "Au_Si–C_i(-1) has opposed moments, and may be a broken-symmetry stand-in for its true spin state.", "In HSE06, DD-r²SCAN and HISS Au_Si–C_i(0) changes its electronic state on the way to the valence band, probably as its remaining electron hops to the carrier's atom. Its curve is extended from before that change.", "In r²SCAN the level stops moving along the line before it reaches the valence band. An excited state, which an extended curve may follow, or other motions could still take it there, so this doesn't show that holes are captured slowly."]}, "run_times": ["HSE06 relaxation and search for lower electronic states in our DFT code, 3 runs (217 atoms): 47 to 53 s each on one H100.", "HSE06 in our DFT code: both charges' relaxations, the points of both curves, and the searches for lower electronic states (217 atoms): 499 s on one H100.", "HSE06 relaxation of the perfect supercell, and band edges in the primitive cell, in our DFT code (216 atoms): 16 s on one H200.", "HSE06 electron–phonon couplings with the band edges in our DFT code (217 atoms): 543 s on one H100.", "DD-r²SCAN in our DFT code: both charges' relaxations, the points of both curves, and the searches for lower electronic states (217 atoms): 751 s on one H100.", "DD-r²SCAN relaxation of the perfect supercell, and band edges in the primitive cell, in our DFT code (216 atoms): 18 s on one H100.", "HISS in our DFT code: both charges' relaxations, the points of both curves, and the searches for lower electronic states (217 atoms): 619 s on one H100.", "HISS relaxation of the perfect supercell, and band edges in the primitive cell, in our DFT code (216 atoms): 29 s on one H200.", "r²SCAN in our DFT code: both charges' relaxations, the points of both curves, and the searches for lower electronic states (217 atoms): 4,016 s on 32 vCPUs (AMD EPYC 9755).", "r²SCAN relaxation of the perfect supercell, and band edges in the primitive cell, in our DFT code (216 atoms): 38 s on 32 vCPUs (AMD EPYC)."]}